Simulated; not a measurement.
{"formula": "RuV3S6", "space_group": "P-1", "property": "electric field gradients and quadrupole couplings", "method": {"name": "r²SCAN", "program": "dft", "known_error": "In our tests on 74 crystals, none a known magnet or with a U, 83 quadrupole couplings lay typically 10% from the measured ones, but small ones can be far off, and in four salts with nearly degenerate d orbitals Fe's Mössbauer splittings were mostly 1.6 to 3 times too large."}, "notes": ["The gradients are for atoms at rest. Vzz is the tensor's principal value of largest size. A coupling is the size of eQVzz/h, for the isotope's tabulated quadrupole moment Q (Stone, IAEA, INDC(NDS)-0833, 2021). A site's number counts its element's sites in the structure's order.", "The remaining notes are on the crystal's structure and ground state.", "Without a U, r²SCAN can turn an insulating sulfide or selenide with moments into a metal, as r²SCAN did GaV₄S₈ in our tests, though most such metals had no gap in HSE06 either.", "r²SCAN can give a metal moments that are too large, or that the real one lacks, and can choose the wrong order."], "caution": "Some of these results are doubtful; see the notes after them.", "structure": {"cell": {"a": 5.803, "b": 5.879, "c": 6.467, "alpha": 90.56, "beta": 116.33, "gamma": 119.56}, "sites": [["Ru", "1a", 0, 0, 0], ["V", "1g", 0, 0.5, 0.5], ["V", "2i", 0.3536, 0.1795, 0.5125], ["S", "2i", 0.16, 0.9113, 0.7461], ["S", "2i", 0.1596, 0.7493, 0.2458], ["S", "2i", 0.5009, 0.5884, 0.7566]], "relaxed_in": "r²SCAN", "starting_structure": "a calculated one from the Alexandria database"}, "values": {"sites": {"Ru": {"Vzz_1e21_V_per_m2": 5.1, "asymmetry": 0.2, "isotope": "101Ru", "quadrupole_coupling_size_MHz": 56.8, "highest_NQR_line_MHz": 16.9}, "V1": {"Vzz_1e21_V_per_m2": 3.41, "asymmetry": 0.42, "Vzz_axis": "towards a neighbouring S", "isotope": "51V", "quadrupole_coupling_size_MHz": 4.29, "highest_NQR_line_MHz": 0.902}, "V2": {"Vzz_1e21_V_per_m2": 2.72, "asymmetry": 0.67, "isotope": "51V", "quadrupole_coupling_size_MHz": 3.42, "highest_NQR_line_MHz": 0.699}, "S1": {"Vzz_1e21_V_per_m2": 5.02, "asymmetry": 0.45, "isotope": "33S", "quadrupole_coupling_size_MHz": 8.42, "highest_NQR_line_MHz": 4.35}, "S2": {"Vzz_1e21_V_per_m2": 5.69, "asymmetry": 0.35, "isotope": "33S", "quadrupole_coupling_size_MHz": 9.55, "highest_NQR_line_MHz": 4.87}, "S3": {"Vzz_1e21_V_per_m2": 5.33, "asymmetry": 0.54, "isotope": "33S", "quadrupole_coupling_size_MHz": 8.95, "highest_NQR_line_MHz": 4.69}}}, "ground_state": {"method": "r²SCAN", "program": "dft", "energy_above_hull_meV_per_atom": 87, "magnetic_order": "ferrimagnetic", "kind_of_order_is_decided_in_this_method": false}, "notes_on_the_results": {"notes": ["By Löwdin's projections, V1's d orbitals hold 3.75 electrons, and dxy + dx²−y² − (dxz + dyz)/2 − dz² is +0.22, with z along the axis of Vzz; V2's d orbitals hold 3.75 electrons, and dxy + dx²−y² − (dxz + dyz)/2 − dz² is +0.17, with z along the axis of Vzz. These counts move charge from anions to cations, so they compare only between sites with like neighbours, and to about 0.03 electron. A positive imbalance makes Vzz more positive, but uneven p orbitals, which aren't counted, often outweigh it.", "At Ru, S1, S2 and S3, a coarser mesh of k-points may change the gradient by up to a quarter, or by 0.04 × 10²¹ V/m² where it is small.", "The gradients are those of the magnetic state, whose order, uneven filling of the orbitals or slight distortion can give a site a gradient or an asymmetry that the structure's symmetry forbids. Where it makes a site's atoms differ, the largest is given. Vzz runs from +2.12 to +2.72 at V2, from −4.12 to +5.02 at S1 and from +4.26 to +5.69 at S2. An NQR line leaves out the hyperfine field of that order, which would split it.", "The remaining notes are on the crystal's structure and ground state.", "The magnetic order is undecided, since most of the net moment is that of V spins, alone or in chains or layers, on which the other spins' couplings largely cancel, and no order was obtained that differs only in that these alternate.", "In its magnetic order, a distortion shifts atoms by up to 0.08 Å, which is averaged out in the structure that is given."]}, "run_times": {"this_property": ["r²SCAN single point with electric field gradients, 2 runs (10 atoms, spin-polarised): 4.5 min (1,210 k-points) and 11 min (2,548 k-points) on 16 vCPUs (Intel Xeon).", "r²SCAN single point (10 atoms, 640 k-points, spin-polarised): 2.4 min on 16 vCPUs (Intel Xeon).", "Together these used 4.8 vCPU-hours."]}}